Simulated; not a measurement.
{"title": "A matched pair for the selective deposition of HfO₂: Hf(MeCp)₂Me(OMe), with pyridine as the inhibitor, on W(110) and on SiO₂", "precursor": "Hf(MeCp)₂Me(OMe) [methoxo(methyl)bis(methylcyclopentadienyl)hafnium]", "inhibitor": "pyridine", "co-reactant": "H₂O [water]", "series": ["Selective deposition: each precursor, after pyridine, on two surfaces. The first is bare W(110), and the second is amorphous SiO₂ with 4.1 OH per nm²", "Selective deposition: Hf(MeCp)₂Me(OMe) [methoxo(methyl)bis(methylcyclopentadienyl)hafnium], after each inhibitor, on two surfaces. The first is bare W(110), and the second is amorphous SiO₂ with 4.1 OH per nm²"], "method": "Plane-wave PAW DFT, on periodic slabs. Learned potentials quenched any glass and proposed the poses and paths, and r²SCAN+rVV10 refined the lowest, so it gives the structures, bond lengths and charges. The other functionals' energies are single points on those structures, with hybrids only where the slab has a gap. A lower pose or path may exist, and only a few sorts of first reaction were searched. On a layer those were up to three sorts at what is left of the surface, and one attack on the inhibitor.", "known_errors": "Such calculations failed our test of whether they predict a measured selectivity. A kinetic rule, which we fixed beforehand, turned their energies into a call of growth on one surface, on the other, or with no selectivity. It was right for 22 of 50 published cases (44%), where always saying “no selectivity” is right for 25. Of the 25 selective cases it got 6 and had 3 backwards, and it called 9 of the other 25 selective. Where all the functionals agreed it was right for 19 of 38. On 24 further cases it got 11, as does that same guess. This tests the slabs, the energies and that rule together, and says nothing of any one energy's accuracy. The simpler comparisons of rates that are given here weren't tested themselves, and neither they nor the methods' agreement should be read as a forecast of whether or where a film grows. Each surface is one small, ideal patch, which is taken to stay as it is. A rate is that of the most reactive site that was found, however scarce, so a face with few such sites can seem as reactive as one with many. Steps, grain boundaries, dirt, later reactions, the precursor's decomposition in the gas and the growth of nuclei are left out, so a ratio of first steps' rates isn't a film's selectivity. This method's transition states missed our check against measurements: r²SCAN+rVV10 put 18 of 19, mostly of small molecules on silicon and metals, lower against the gas than experiments do, and was off by 0.38 eV on average (76% of their mean size, or 3.7 decades in a rate at 250 °C), and rev-vdW-DF2 by 0.30 eV (59%). A second check judged r²SCAN+rVV10's mean errors by pass marks that we fixed beforehand. Its measurements are mostly of small molecules, and its desorptions mostly of weakly bound ones, near 200 K. The 55 free-energy barriers to desorption from metals were 22% off, mostly too high, which passes, but is no better than guessing one value for all (rev-vdW-DF2 was 30% off, mostly too low, and misses). Without Au and Ag r²SCAN+rVV10's error is 32%, which would miss. The 31 on bare oxides and graphite were 18% off, which passes (rev-vdW-DF2 was 29% off, and misses). The 20 prefactors of desorption were 1.5 decades off, mostly too high, which only just passes, but is no better than guessing one value for all. The 16 free-energy barriers to a first reaction on metals were 26% off, mostly too low, which misses (rev-vdW-DF2 was 26% off, mostly too low, and misses). The 14 free-energy barriers to a layer's decomposition on metals were 51% off, mostly too high, which misses, and is no better than guessing one value for all (rev-vdW-DF2 was 50% off, and misses). The worst was four times too high, in a perfect layer that left its fragments no free site, and 3 more layers gave no value. The 10 chances that a precursor reacts at a collision were 4.2 decades off, too high in 8, which misses, and is no better than guessing one value for all (rev-vdW-DF2 was 4.0 decades off, too high in 8, and misses). About half of those references are our estimates from the dose that saturates a face, whereas the calculation is for its best site. The 12 chances that H₂ or CH₄ reacts at a collision with a metal were 1.6 decades off, too high in 12, which passes (rev-vdW-DF2 was 1.0 decades off, too high in 10, and passes). The 43 full layers' densities were 27% off, which misses. On metals the outcome was right for 42 of 43 molecules that react on heating, and 18 of 27 that leave whole, which misses. Another 5 of its slowest cases hadn't ended. No rate was checked for a precursor of Mo, Ru or Hf, on a native oxide, or for any precursor on a layer. The SiO₂ slab isn't in its lowest form. The values here count from the slab as it was prepared, unless they say otherwise.", "definitions": "Energies are electronic ones, in eV, with no zero-point term. A binding energy, a top and a reaction energy count from the surface and the molecule apart, and are negative where they lie lower. A reaction's top is its highest saddle, or what stands in for one, and its products may lie higher still. Its barrier is that top above the whole molecule's bound state, as it's given. No barrier was searched between that state and the gas or a path's start, so the desorption barrier is taken as the binding's size. A reaction's values are those of the site where its path was followed, and its product may lie lower at another. A table of the fastest reaction's rates takes each method's own fastest at each temperature. But on a layer each reaction's way in from the gas was followed too, and gives the top where it's the harder step. A layer's loss counts from the intact layer, with any co-reactant apart. It's that of one of the better-held molecules, so a weaker one may go sooner, and the last ones later. A method that has no value for it is given r²SCAN+rVV10's in the fates. Those and the uptakes are a freshly dosed layer's, before any co-reactant. A star marks what is bound to the surface, and ·H a molecule or ligand that has taken up a hydrogen.", "rates": {"about": "Rates are by transition-state theory, from each named method's energies on r²SCAN+rVV10's structures, with a value for each temperature. The spread is the range of the methods' logarithms. rev-vdW-DF2 and optB88-vdW are close kin, so their agreement shows little. Gases are ideal, with their translation, rigid rotation, symmetry number and spin. Calculated vibrations are r²SCAN+rVV10's harmonic ones, of the whole molecule and of the surface's light atoms that it engages. A small imaginary one counts as real, and any under 50 cm⁻¹ is raised to that. Estimated vibrations come from a rule of ours, which turns a gas's rigid motions into soft vibrations and is fitted to calculated ones, so their prefactors are only typical ones. On 919 calculated states, most of them outside that fit, it misses the free energy's thermal part by 12% on average (about 13-fold in a rate at 280 °C), and by far more with bulky ligands, so it's shifted to match a like calculated state where there is one. For a bulky precursor that is bonded or reacting on an insulator's layer, that shift instead comes from fits of ours to how tightly its structure is held, made on about 4,000 calculated states. With each face left out in turn, they miss those states' thermal part by 5% on average (about threefold in a rate at 250 °C). They're less sure in the most crowded states, and at a top that is no saddle. On a conductor's layer the same fits are used, and are less sure, since they were made on insulators. They're corrected there by half of their mean miss on the clean face, for that precursor or else for others. Every site is taken to cover 0.2 nm², to match the calculated one, to ignore its neighbours and to trap each molecule that strikes it while it's empty. Desorption follows from that by detailed balance. “At once” marks a constant over kT/h, about 10¹³ s⁻¹, where this theory fails and no spread is given. A reaction's rate is how fast an unreacted site is converted for good, if that were its only reaction. A product can fall back until its by-product leaves, or until a further step uses it up, which is assumed to take a second. Only the time that a site spends unreacted is counted, so a rate can exceed that step's. A layer's group that leaves as a molecule counts as lost only once it's in the gas. An H atom that splits off an arriving molecule on a metal is assumed not to return. The rate includes the wait for a molecule, so it can't exceed the collisions, and methods that all reach that limit may still differ on the barrier. Tunnelling, other conformers and a weakly bound molecule's free gliding are left out, so the spread isn't the whole error. These are single steps on an ideal face, and not rates of growth.", "celsius": [150, 250, 350], "pressures_Pa": {"precursor": 10, "inhibitor": 100, "co-reactant": 100}}, "surfaces": {"W(110)": {"is": "bare W(110)", "work_function_eV": {"r²SCAN+rVV10": 4.99}}, "SiO₂": {"is": "amorphous SiO₂ with 4.1 OH per nm²", "note": "This is one patch of 1.5 nm² of one glass, whose sites differ from each other and from other patches'. It has strained small rings, and hollows about 5 Å deep.", "its_form_here": "These are the values of another form of the surface, 0.02 eV below the prepared one in r²SCAN+rVV10, to which it relaxed once a molecule was taken off.", "slab's_band_edges_from_the_vacuum_eV": {"r²SCAN+rVV10": {"highest_filled": -7.93, "lowest_empty": -1.73}, "HSE06-D3(BJ)": {"highest_filled": -8.87, "lowest_empty": -1.54}}}}, "precursor_on_the_clean_surfaces": {"SiO₂": {"cell": "1.45 nm², 101 atoms before the gas, 1×1 k-points and 540 eV", "whole_molecule": {"held_by": "1 hydrogen bond between its O and the face's H", "shortest_distances_Å": {"its O to the face's H": 1.56}, "its_most_stretched_bond": "Hf–O, by 4%", "bader_charge_of_the_bound_molecule_e": 0.09, "binding_energy_eV": {"r²SCAN+rVV10": -1.55, "rev-vdW-DF2": -1.45, "optB88-vdW": -1.84, "HSE06-D3(BJ)": -1.7, "ωB97M-V": -1.61, "spread": "0.39 eV (25%)"}, "vibrations": "calculated", "desorption": {"log10_prefactor_per_second_at_250_C": 20.0, "log10_rate_constant_per_second": {"r²SCAN+rVV10": [2.6, 6.0, 8.2], "rev-vdW-DF2": [3.8, 6.9, 9.0], "optB88-vdW": [-0.9, 3.1, 5.8], "HSE06-D3(BJ)": [0.8, 4.5, 6.9], "ωB97M-V": [1.9, 5.4, 7.7], "spread": [4.7, 3.8, 3.2]}}}, "fastest_reaction_by_r²SCAN+rVV10_at_250_C": {"equation": "O–H* + Hf(MeCp)₂Me(OMe) → O–Hf(MeCp)₂(OMe)* + CH₄", "doubts": ["Some of these results are doubtful; see the notes after them."], "sort": "exchange of its Me with the face's O–H", "lengths_at_its_top_Å": {"O–H, parting": 1.29, "Hf–C, parting": 2.41, "H–C, forming": 1.38, "Hf–O, forming": 3.57}, "reaction_energy_with_the_by_product_in_the_gas_eV": {"r²SCAN+rVV10": -2.88, "rev-vdW-DF2": -2.74, "optB88-vdW": -3.15, "HSE06-D3(BJ)": -2.94, "ωB97M-V": -2.95, "spread": "0.41 eV (14%)"}, "desorption_barrier_of_the_by_product_eV": "The products lie under 0.1 eV higher apart than where the path ended, which may be a strained state.", "vibrations": "calculated and estimated", "log10_prefactor_per_second_at_250_C": 12.4, "notes_on_the_results": {"doubts": ["Another proposed path, which might be lower, came to nothing in DFT."]}}, "other_reactions": [{"equation": "O–H* + Hf(MeCp)₂Me(OMe) → O–Hf(MeCp)₂Me* + MeOH", "r²SCAN+rVV10": {"reaction_energy_with_the_by_product_in_the_gas_eV": -1.07}}]}}, "inhibitor_on_the_clean_surfaces": {"W(110)": {"cell": "1.13 nm², 64 atoms before the gas, 3×3 k-points and 510 eV", "whole_molecule": {"held_by": "1 bond between its N and the face's W and 9 bonds between its C and the face's W", "shortest_distances_Å": {"its N to the face's W": 2.08, "its C to the face's W": 2.19}, "its_most_stretched_bond": "N–C, by 6%", "bader_charge_of_the_bound_molecule_e": -1.25, "binding_energy_eV": {"r²SCAN+rVV10": -3.34, "rev-vdW-DF2": -2.88, "optB88-vdW": -2.62, "spread": "0.72 eV (22%)"}, "vibrations": "calculated", "desorption": {"log10_prefactor_per_second_at_250_C": 18.5, "log10_rate_constant_per_second": {"r²SCAN+rVV10": [-21.6, -13.9, -8.7], "rev-vdW-DF2": [-16.1, -9.5, -5.0], "optB88-vdW": [-12.9, -6.9, -2.9], "spread": [8.7, 7.0, 5.8]}}}, "fastest_reaction_by_r²SCAN+rVV10_at_250_C": {"equation": "pyridine → C₅H₄N* + H*, by C–H scission", "doubts": ["Some of these results are doubtful; see the notes after them."], "sort": "scission of one of its C–H bonds", "lengths_at_its_top_Å": {"C–H, parting": 1.65}, "bader_charge_of_the_gas's_atoms_at_its_end_e": -1.91, "barrier_eV": {"r²SCAN+rVV10": 0.79, "rev-vdW-DF2": 0.72, "optB88-vdW": 0.75, "spread": "0.07 eV (9%)"}, "top_eV": {"r²SCAN+rVV10": -2.56, "rev-vdW-DF2": -2.16, "optB88-vdW": -1.87, "spread": "0.69 eV (27%)"}, "reaction_energy_eV": {"r²SCAN+rVV10": -3.61, "rev-vdW-DF2": -3.11, "optB88-vdW": -2.83, "spread": "0.78 eV (22%)"}, "vibrations": "calculated", "log10_prefactor_per_second_at_250_C": 13.5, "notes_on_the_results": {"doubts": ["By r²SCAN+rVV10 at 250 °C its H could return within a second, so its rate holds only if that H is carried off."]}}, "log10_rate_of_the_fastest_reaction_per_site_per_second": {"r²SCAN+rVV10": [5.2, 5.4, 5.4], "rev-vdW-DF2": [5.4, 5.4, 5.4], "optB88-vdW": [5.3, 5.4, 5.4], "spread": [0.2, 0.0, 0.0]}}, "SiO₂": {"cell": "1.45 nm², 101 atoms before the gas, 1×1 k-points and 540 eV", "whole_molecule": {"held_by": "1 hydrogen bond between its N and the face's H", "shortest_distances_Å": {"its N to the face's H": 1.55}, "bader_charge_of_the_bound_molecule_e": 0.1, "binding_energy_eV": {"r²SCAN+rVV10": -1.17, "rev-vdW-DF2": -1.15, "optB88-vdW": -1.32, "HSE06-D3(BJ)": -1.28, "ωB97M-V": -1.12, "spread": "0.20 eV (17%)"}, "vibrations": "calculated", "desorption": {"log10_prefactor_per_second_at_250_C": 16.7, "log10_rate_constant_per_second": {"r²SCAN+rVV10": [3.8, 6.3, 7.9], "rev-vdW-DF2": [4.1, 6.5, 8.1], "optB88-vdW": [2.1, 4.9, 6.8], "HSE06-D3(BJ)": [2.5, 5.3, 7.1], "ωB97M-V": [4.4, 6.7, 8.3], "spread": [2.3, 1.8, 1.5]}}}, "reactions": "None was found, of the sorts that are searched."}}, "inhibitor_layers": {"W(110)": {"form": "a layer of C₅H₄N from pyridine, held by N–W and C–W bonds (pyridine → C₅H₄N* + ½ H₂)", "molecules_in_the_cell": 7, "molecules_per_nm2": 4.7, "height_Å": 5.1, "bonds_to_the_face": {"N–W": {"for_each_molecule": 1.6, "mean_Å": 2.21}, "C–W": {"for_each_molecule": 2.1, "mean_Å": 2.31}}, "share_of_the_face_hidden_from_above": 0.95, "widest_opening_from_above_Å": 1.1, "widest_opening_with_one_missing_Å": 2.1, "energy_of_adding_the_first_eV": {"r²SCAN+rVV10": -2.52, "rev-vdW-DF2": -2.24, "optB88-vdW": -2.05, "spread": "0.47 eV (19%)"}, "loss_by_H₂O": {"equation": "C₅H₄N* + H₂O → pyridine + OH*", "doubts": ["Some of these results are doubtful; see the notes after them."], "reaction_energy_with_the_by_product_in_the_gas_eV": {"r²SCAN+rVV10": 0.37, "rev-vdW-DF2": 0.43, "optB88-vdW": 0.53, "spread": "0.16 eV (43%)"}, "vibrations": "calculated", "notes_on_the_results": {"doubts": ["Its path passes through a minimum at -1.53 eV in r²SCAN+rVV10, and its rate includes the wait there, with another state's vibrations standing in for that minimum's.", "The layer is crowded, in that its weakest molecule gains 1.6 eV less than a lone one in r²SCAN+rVV10. Any one molecule's loss can relieve that, so a fast loss may only thin the layer."]}}}, "SiO₂": {"form": "a layer of whole pyridine molecules (pyridine → pyridine*)", "doubts": ["Some of these results are doubtful; see the notes after them."], "molecules_in_the_cell": 3, "molecules_per_nm2": 2.1, "height_Å": 2.8, "hydrogen_bonds": {"the face's O–H to its N": {"for_each_molecule": 1.0, "mean_Å": 1.63}}, "share_of_the_face_hidden_from_above": 0.55, "widest_opening_from_above_Å": 5.6, "widest_opening_with_one_missing_Å": 5.7, "face's_protons_left_in_the_cell": {"O–H": 6}, "energy_of_adding_the_first_eV": {"r²SCAN+rVV10": -1.17, "rev-vdW-DF2": -1.15, "optB88-vdW": -1.32, "HSE06-D3(BJ)": -1.28, "ωB97M-V": -1.12, "spread": "0.20 eV (17%)"}, "notes_on_the_results": {"doubts": ["By r²SCAN+rVV10 this form wouldn't be taken up in 100 s at 100 Pa and then stay for a second, between 100 and 300 °C, so the layer may not form.", "The layer that we call full hides 55% of the face, not counting the face's own groups, and has an opening 5.6 Å wide. One more molecule can be added, and only our criterion on its energy stops the layer there."]}}}, "precursor_on_a_full_layer": {"W(110)": {"whole_molecule": {"held_by": "no bond or hydrogen bond, going by distances", "shortest_distances_Å": {"its H to an inhibitor's H": 2.09}, "height_of_its_Hf_above_the_undisturbed_layer's_highest_heavy_atom_Å": 3.6, "bader_charge_of_the_bound_molecule_e": 0.01, "binding_energy_eV": {"r²SCAN+rVV10": -0.71, "rev-vdW-DF2": -0.6, "optB88-vdW": -0.88, "spread": "0.28 eV (39%)"}, "vibrations": "estimated", "desorption": {"log10_rate_constant_per_second": {"r²SCAN+rVV10": [11.7, "at once", "at once"], "rev-vdW-DF2": [12.9, "at once", "at once"], "optB88-vdW": [9.6, 11.4, 12.5], "spread": [3.3, null, null]}}}, "fastest_reaction_by_r²SCAN+rVV10_at_250_C": {"equation": "Hf(MeCp)₂Me(OMe) → C₁₄H₁₉HfO* + H*, by C–H scission", "doubts": ["Some of these results are doubtful; see the notes after them."], "sort": "scission of one of its C–H bonds", "lengths_at_its_top_Å": {"C–H, parting": 1.8}, "barrier_eV": {"r²SCAN+rVV10": 2.76, "rev-vdW-DF2": 2.76, "optB88-vdW": 2.73, "spread": "0.03 eV (1%)"}, "reaction_energy_eV": {"r²SCAN+rVV10": 0.31, "rev-vdW-DF2": 0.51, "optB88-vdW": 0.28, "spread": "0.23 eV (74%)"}, "vibrations": "estimated", "log10_prefactor_per_second_at_250_C": 10.3, "notes_on_the_results": {"doubts": ["Its product has a HfC₁₄H₁₉O with no bond to the face or the layer. Whether that would stay wasn't calculated.", "The search moved inhibitors by up to 1.5 Å across the face, and the energies include that. No barrier to those moves was calculated, so the layer may block more than this shows."]}}, "log10_rate_of_the_fastest_reaction_per_site_per_second": {"r²SCAN+rVV10": [-27.7, -23.3, -20.3], "rev-vdW-DF2": [-29.0, -24.3, -21.1], "optB88-vdW": [-25.2, -21.3, -18.6], "spread": [3.8, 3.0, 2.5]}}, "SiO₂": "It wasn't calculated, since this layer isn't shown to stay at any of these temperatures, by any of the methods."}, "precursor_on_a_layer_with_one_molecule_missing": {"W(110)": {"whole_molecule": {"held_by": "no bond or hydrogen bond, going by distances", "shortest_distances_Å": {"its H to an inhibitor's H": 2.15}, "height_of_its_Hf_above_the_undisturbed_layer's_highest_heavy_atom_Å": 2.4, "bader_charge_of_the_bound_molecule_e": -0.01, "binding_energy_eV": {"r²SCAN+rVV10": -1.02, "rev-vdW-DF2": -0.87, "optB88-vdW": -1.07, "spread": "0.20 eV (20%)"}, "vibrations": "estimated", "desorption": {"log10_prefactor_per_second_at_250_C": 18.8, "log10_rate_constant_per_second": {"r²SCAN+rVV10": [7.9, 10.0, 11.4], "rev-vdW-DF2": [9.7, 11.5, 12.6], "optB88-vdW": [7.3, 9.5, 11.0], "spread": [2.4, 2.0, 1.6]}}}, "fastest_reaction_by_r²SCAN+rVV10_at_250_C": {"equation": "Hf(MeCp)₂Me(OMe) → C₁₄H₁₉HfO* + H*, by C–H scission", "doubts": ["Some of these results are doubtful; see the notes after them."], "sort": "scission of one of its C–H bonds", "lengths_at_its_top_Å": {"C–H, parting": 1.69}, "barrier_eV": {"r²SCAN+rVV10": 1.51, "rev-vdW-DF2": 1.63, "optB88-vdW": 1.73, "spread": "0.22 eV (15%)"}, "reaction_energy_eV": {"r²SCAN+rVV10": -0.04, "rev-vdW-DF2": 0.29, "optB88-vdW": 0.13, "spread": "0.33 eV"}, "vibrations": "estimated", "log10_prefactor_per_second_at_250_C": 10.0, "notes_on_the_results": {"doubts": ["By r²SCAN+rVV10 at 250 °C its H could return within a second, so its rate holds only if that H is carried off.", "Its product has a HfC₁₄H₁₉O with no bond to the face or the layer. Whether that would stay wasn't calculated.", "The search met a form of the layer that lies 0.52 eV below the one that it was given, and its energies count from that."]}}, "log10_rate_of_the_fastest_reaction_per_site_per_second": {"r²SCAN+rVV10": [-9.3, -8.5, -7.9], "rev-vdW-DF2": [-12.6, -11.1, -10.1], "optB88-vdW": [-11.4, -10.2, -9.3], "spread": [3.3, 2.6, 2.2]}, "other_reactions": [{"equation": "Hf(MeCp)₂Me(OMe) → Hf(MeCp)₂(OMe)* + Me*", "doubts": ["Some of these results are doubtful; see the notes after them."], "r²SCAN+rVV10": {"reaction_energy_eV": 0.17}, "notes_on_the_results": {"doubts": ["At 250 °C its product mostly falls back.", "Its product has a HfC₁₃H₁₇O with no bond to the face or the layer. Whether that would stay wasn't calculated.", "The search took the layer to a lower form. Relaxed alone in r²SCAN+rVV10, it lies 0.38 eV lower for the reaction's top and 0.38 eV lower for the products on the surface, and those energies count from it. No barrier to the layer's change was calculated."]}}], "notes_on_the_results": {"doubts": ["The search met a form of the layer that lies 0.52 eV below the one that it was given, and its energies count from that."]}}, "SiO₂": "It wasn't calculated, since this layer isn't shown to stay at any of these temperatures, by any of the methods."}, "comparison": {"about": "These are calculated steps on ideal slabs, and no forecast of whether or where a film grows, even where the methods agree. A rule that we built on such steps called 22 of 50 published cases of selective deposition rightly (44%), where always saying “no selectivity” gets 25. What follows comes from the same states as the rates above. The precursor's uptake is how often an empty site gains it for at least a second. Where the bound molecule stays that long, every collision is assumed to count, less any that a calculated saddle before that state turns back. Otherwise it's the collisions times the chance of its likeliest reaction that leaves its central atom there. It has a range where a product can fall back or carry that atom off, or where the whole molecule, if it ignored its neighbours, would fill most sites but leaves within a second, as the further step that uses that state up takes a second or no time. Where r²SCAN+rVV10 has a by-product leave within that second, its calculated exit is the further step, and gives no range. By our own criterion the inhibitor stays where a lone molecule takes the layer's form within 100 s at 100 Pa, and then can't return to the gas within a second. A form that loses an H to a metal, or an acidic one to a bare metallic nitride's N or a metal's adsorbed O (whose hop to the metal is assumed), stays instead unless it's over 0.2 eV uphill in free energy, with that H adsorbed or gone as H₂ at 0.1 Pa, and always where we lack the H's energy. The layer is then taken to be complete, unless heat removes one of its molecules, or takes one over the top of a scission on a metal (other than a β hydrogen's), within a second, which may only thin it, and the precursor then has no rate. Nor has it where a form that wouldn't last crosses such a top, or loses one of two fragments other than H, sooner than it returns to the gas. Otherwise, where no form stays the surface is taken to be clean, though a few molecules may still break there, and where only another form does, whose layer wasn't calculated, the precursor has no rate. A layer is full by our own cut-off on what a further molecule gains, and a missing molecule's site is as it was before the inhibitor came. Further bonds, cross-links and reactions of a molecule's leftover ligands are left out, and only a few sorts of loss were searched. A form that has given off a by-product is assumed not to return, though on a hydroxylated oxide it might, by taking a neighbouring OH's proton.", "the_inhibitor's_fate": {"W(110)": {"note": "These leave out its decomposition, which has no calculated rate.", "r²SCAN+rVV10": ["stays unless it decomposes", "stays unless it decomposes", "stays unless it decomposes"], "rev-vdW-DF2": ["stays unless it decomposes", "stays unless it decomposes", "stays unless it decomposes"], "optB88-vdW": ["stays unless it decomposes", "stays unless it decomposes", "stays unless it decomposes"]}, "SiO₂": {"r²SCAN+rVV10": ["doesn't stay", "doesn't stay", "doesn't stay"], "rev-vdW-DF2": ["doesn't stay", "doesn't stay", "doesn't stay"], "optB88-vdW": ["doesn't stay", "doesn't stay", "doesn't stay"], "HSE06-D3(BJ)": ["doesn't stay", "doesn't stay", "doesn't stay"], "ωB97M-V": ["doesn't stay", "doesn't stay", "doesn't stay"]}}, "log10_of_the_precursor's_uptake_on_W(110)_over_that_on_SiO₂": {"without the inhibitor": {"r²SCAN+rVV10": [0.1, 0.8, 1.8], "rev-vdW-DF2": [0.1, 0.9, 1.9], "optB88-vdW": [0.0, 0.0, 0.1], "spread": [0.1, 0.9, 1.8]}}, "at_250_C": {"the inhibitor": "By r²SCAN+rVV10, on W(110) the inhibitor stays unless it decomposes, and on SiO₂ it doesn't stay. On W(110) H₂O removes a better-held molecule of the layer in about 10^1 s (C₅H₄N* + H₂O → pyridine + OH*, +0.4 eV), which may only thin it, as it's crowded. What that leaves can differ from the calculated gap. On W(110) no rate is given for the layer's loss by heat.", "without the inhibitor": "By r²SCAN+rVV10, on W(110) the precursor binds by 3.1 eV and stays, and is assumed to be taken up at every collision, which is an upper limit, as any barrier on its way in is left out. On W(110) its bound state already has a bond far longer than in the gas, and so is partly reacted. On SiO₂ the precursor is taken up by reacting (O–H* + Hf(MeCp)₂Me(OMe) → O–Hf(MeCp)₂(OMe)* + CH₄), at about 10^3 s⁻¹. Its calculated uptake is within tenfold on the two by all 3 methods. It's over 1 s⁻¹ on both by all 3 methods."}}, "run_times": {"about": "Measured hours of all the calculations that this pair draws on, most of which other records share. A card is a GPU.", "programs": ["dft", "dft", "PET-MAD-S 1.6.0", "simple-dftd3 1.7"], "r²SCAN+rVV10": {"core_hours": 1471.52, "card_hours": 0.62}, "rev-vdW-DF2": {"core_hours": 207.02}, "optB88-vdW": {"core_hours": 186.47}, "HSE06-D3(BJ)": {"core_hours": 0.18, "card_hours": 0.09}, "ωB97M-V": {"core_hours": 0.43, "card_hours": 0.19}, "searches, and other runs": {"core_hours": 388.97, "card_hours": 0.23}}}